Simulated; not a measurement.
{"formula": "LuIrSn", "space_group": "P-62m", "property": "plasma frequency and Fermi velocity", "method": {"name": "r²SCAN", "program": "The DFT code and BoltzTraP2 26.3.1", "known_error": "In our tests on 28 metals, its plasma frequencies missed the measured ones by 13% in the median and were mostly too high, most of all in the magnets Fe and FeSn, at 1.7 and 2.6 times the measured."}, "notes": ["BoltzTraP2 interpolated the bands from 108 irreducible k-points. The sums over the Fermi surface are at 300 K, without spin–orbit coupling. The plasma frequency is Drude's, unscreened. All electrons are taken to have one mean free path λ, which isn't calculated. Correlations that make electrons heavier are left out."], "caution": "The crystal's structure or ground state is in some doubt; see the notes after the results.", "structure": {"cell": {"a": 7.453, "c": 3.782}, "sites": [["Lu", "3f", 0.4023, 0, 0], ["Ir", "1a", 0, 0, 0], ["Ir", "2d", "1/3", "2/3", 0.5], ["Sn", "3g", 0.7354, 0, 0.5]], "relaxed_in": "r²SCAN", "starting_structure": "a calculated one from the Materials Project"}, "values": {"plasma_frequency_eV": 3.62, "rms_fermi_velocity_1e5_m_per_s": 4.21, "resistivity_times_mean_free_path_1e-16_ohm_m2": 17.9, "lowest_plasma_frequency_eV": 3.01, "highest_plasma_frequency_eV": 4.61, "resistivity_times_mean_free_path_along_best_axis_1e-16_ohm_m2": 10.9, "resistivity_times_mean_free_path_along_worst_axis_1e-16_ohm_m2": 26.4}, "ground_state": {"method": "r²SCAN", "program": "dft", "energy_above_hull_meV_per_atom": 0, "magnetic_order": "none"}, "notes_on_the_results": {"notes": ["The plasma frequency is 3.01 eV in the ab plane and 4.61 along c, with a root mean square of 3.62. On their own k-mesh, these sums have 0.57 states per eV and atom at the Fermi level.", "The resistivity times λ is 26.4 × 10⁻¹⁶ Ω m² in the ab plane and 10.9 along c, with a harmonic mean of 17.9.", "The remaining notes are on the crystal's structure and ground state.", "Learned potentials relaxed some other structures of this formula and put them higher, and DFT didn't calculate them, so one may still be lower."]}, "run_times": {"this_property": ["r²SCAN single point with band energies, 2 runs (9 atoms, 297 k-points): 39 s (bands at 108 k-points) and 41 s (bands at 56 k-points) on 4 vCPUs (AMD EPYC).", "r²SCAN single point with band energies (9 atoms, 297 k-points, bands at 320 k-points): 26 s on 16 vCPUs (AMD EPYC).", "BoltzTraP2, band interpolation and Boltzmann transport, 2 runs (9 atoms, 6 bands): 6 s (56 irreducible k-points) and 7 s (108 irreducible k-points) on 4 vCPUs (AMD EPYC).", "Together these used 13 vCPU-minutes."]}}